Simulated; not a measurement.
{"formula": "Rb3Au3Cl8", "space_group": "C2/c", "property": "effective masses", "method": {"name": "r²SCAN+rVV10 without spin–orbit coupling or phonons, as the bare bands' conductivity masses, averaged over each edge's carriers at 300 K", "program": "The DFT code and BoltzTraP2 26.3.1", "known_error": "We have no test on the edges of a gap that may lie between d levels, whose masses depend strongly on the functional."}, "notes": ["A carrier's mass is the harmonic mean over directions.", "The distance to the next band is the least at one k-point, among the states within 0.1 eV of the edge.", "Spin–orbit coupling on its heavy atoms can change the masses markedly.", "Coordinates of k are in the reciprocal axes of the conventional cell."], "caution": "Some of these results are doubtful; see the notes after them.", "structure": {"cell": {"a": 11.713, "b": 7.483, "c": 17.843, "beta": 99.93}, "sites": [["Rb", "4e", 0, 0.0147, 0.25], ["Rb", "8f", 0.1824, 0.5119, 0.5742], ["Au", "4a", 0, 0, 0], ["Au", "8f", 0.1099, 0.4966, 0.8049], ["Cl", "8f", 0.0365, 0.2909, 0.8801], ["Cl", "8f", 0.0661, 0.2226, 0.426], ["Cl", "8f", 0.1842, 0.0181, 0.0756], ["Cl", "8f", 0.2079, 0.3006, 0.2426]], "relaxed_in": "r²SCAN+rVV10", "starting_structure": "a measured one from the Crystallography Open Database"}, "values": {"electron_mass_mₑ": 0.67, "electron_masses_by_direction_mₑ": {"at 18° from [101]": 0.24, "at 5° from [10−1]": 5.0, "along b": 11}, "electron_density_of_states_mass_mₑ": 2.4, "effective_density_of_conduction_states_at_300_K_per_cm3": 9.3e+19, "conduction_bottom_at": "zone-boundary point k = (1, 0, 0)", "distance_to_the_next_conduction_band_eV": 0.12, "hole_mass_mₑ": 0.35, "hole_masses_by_direction_mₑ": {"at 13° from [101]": 0.13, "along b": 1.6, "at 11° from [10−1]": 3.0}, "hole_density_of_states_mass_mₑ": 0.76, "effective_density_of_valence_states_at_300_K_per_cm3": 1.6e+19, "valence_top_at": "zone-boundary point k = (1, 0, 0)", "distance_to_the_next_valence_band_eV": 0.54}, "ground_state": {"method": "r²SCAN+rVV10", "program": "dft", "energy_above_hull_meV_per_atom": 0, "magnetic_order": "none"}, "notes_on_the_results": {"notes": ["A check of the slopes at some points suggests that the interpolation makes the electrons about 7% too light.", "The remaining notes are on the crystal's structure and ground state.", "Its volume ends 6% smaller than in the measured structure from which it began, which is beyond the usual error.", "In our tests on compounds of Rh, Ir, Pd, Pt or Au with oxygen or a halogen, so narrow a gap in r²SCAN+rVV10 was typically 45 to 65% narrower than HSE06's, which may itself be too wide."]}, "run_times": {"this_property": ["r²SCAN+rVV10 single point with band energies, 6 runs (28 atoms, 36 k-points): from 20 s (bands at 25 k-points) to 2.4 min (bands at 320 k-points) on 16 vCPUs, summing to 9.6 min.", "BoltzTraP2, band interpolation and Boltzmann transport (28 atoms, 4 bands, 700 irreducible k-points): 10 s on 4 vCPUs (AMD EPYC).", "Together these used 2.6 vCPU-hours."]}}